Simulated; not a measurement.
{"formula": "CsCdAsS3", "space_group": "P2_1/c", "property": "relaxed structure and formation energy", "method": {"name": "r²SCAN+rVV10", "program": "dft"}, "notes": ["The hull is built from a list of measured and predicted phases of these elements, in the same method. Most of those were relaxed by a learned potential and then loosely by DFT, which in a few left the potential's cell as it was.", "A label such as S1 counts that element's sites, in the structure's order.", "The formation energy is relative to bcc Cs, hcp Cd, grey As and orthorhombic S₈.", "Our list of phases has no other structure of this formula, so none was compared.", "The gap in r²SCAN+rVV10 is typically 20 to 30% too narrow, by our tests."], "structure": {"cell": {"a": 10.201, "b": 6.622, "c": 13.987, "beta": 131.75}, "sites": [["Cs", "4e", 0.105, 0.201, 0.1792], ["Cd", "4e", 0.4852, 0.1812, 0.1446], ["As", "4e", 0.4043, 0.659, 0.0368], ["S", "4e", 0.2226, 0.0962, 0.4812], ["S", "4e", 0.2661, 0.6739, 0.3531], ["S", "4e", 0.34, 0.6379, 0.6343]], "relaxed_in": "r²SCAN+rVV10", "before_relaxation": {"source": "a measured one from the Crystallography Open Database", "space_group": "P2_1/c", "cell": {"a": 10.233, "b": 6.631, "c": 13.932, "beta": 131.7}, "sites": [["Cs", "4e", 0.1024, 0.2022, 0.1781], ["Cd", "4e", 0.4848, 0.1837, 0.1437], ["As", "4e", 0.4074, 0.6633, 0.0392], ["S", "4e", 0.2275, 0.0905, 0.4831], ["S", "4e", 0.2707, 0.6725, 0.356], ["S", "4e", 0.3423, 0.6346, 0.6347]]}}, "values": {"formation_energy_eV_per_atom": -0.817, "energy_above_hull_meV_per_atom": 0, "cohesive_energy_eV_per_atom": 3.22, "band_gap_eV": 2.92, "gap_is_direct": false, "least_direct_gap_eV": 3.02, "density_g_per_cm3": 3.92, "volume_Å3_per_atom": 29.37, "magnetic_order": "none", "dimensions_of_bonding": 3, "is_polar": false, "nearest_neighbours_Å": {"As–S": 2.23, "Cd–S": 2.52, "Cs–S": 3.51}, "neighbours": {"Cs": "8 S at 3.51 to 3.93 Å and 1 As at 3.80 Å [1 more As at 4.01 Å]", "Cd": "4 S (1 at 2.52, 2 at 2.53 and 1 at 2.61 Å) [CdS₄ tetrahedron, angles 96 to 122°]", "As": "3 S (2 at 2.23 and 1 at 2.30 Å) and 1 Cs at 3.80 Å", "S1": "1 As at 2.23 Å, 1 Cd at 2.53 Å (As–S–Cd 90°) and 3 Cs (2 at 3.61 and 1 at 3.92 Å)", "S2": "1 As at 2.23 Å, 1 Cd at 2.52 Å (As–S–Cd 97°) and 3 Cs (1 at 3.51, 1 at 3.62 and 1 at 3.93 Å)", "S3": "1 As at 2.30 Å, 2 Cd at 2.53 and 2.61 Å and 2 Cs at 3.63 and 3.67 Å"}, "lowest_mixture_of_other_formulas": [{"formula": "CsAsS2", "space_group": "P2_1/c", "share_of_atoms": 0.667, "formation_energy_eV_per_atom": -0.822, "structure_is_by_analogy": true}, {"formula": "CdS", "space_group": "P6_3mc", "share_of_atoms": 0.333, "formation_energy_eV_per_atom": -0.786, "structure_is_from": "the Materials Project"}], "energy_above_that_mixture_meV_per_atom": -8}, "measured": ["Measured at an unlisted temperature: a = 10.233 Å, b = 6.631 Å, c = 13.932 Å and β = 131.70° (Tian et al., RSC Advances, 2020; COD 7241290). The relaxed volume is 0.1% smaller. In the measured cell, the relaxed fractional coordinates put every atom within 0.06 Å of its measured place.", "Measured: volume 29.41 Å³/atom (296 K, diffraction)."], "notes_on_the_results": {"notes": ["DFT reaches this structure both by itself and after a learned potential has taken the relaxation's first steps. No distortion of lower symmetry was looked for, except any that an order of spins or orbitals brings, so the crystal may be unstable against one.", "Through its 4 S, Cd shares corners with 2 Cd (Cd–S–Cd 114°) and 4 As. Through its 3 S, As shares corners with 4 Cd. That count leaves out Cs.", "No moments survive from a start with parallel spins.", "The band gap is indirect, from Γ to the zone-boundary point k = (0, 0.5, 0.5). The least direct gap lies at a point near k = (0.04, 0.39, 0.14). Here k is in the reciprocal axes of the conventional cell."], "on_the_method": {"known_error": "On compounds with a large volume per atom in our tests, it missed measured formation enthalpies by 0.06 eV per atom and volumes by 1.7% on average. Its competing phases and elements may have used any of our builds. Put on one zero, their energies agreed within 0.13 meV per atom in nine of ten, but about one magnetic run in fifty ended in another state."}}, "run_times": {"relaxation_and_ground_state": ["The learned potential PET-MAD, first guess at the structure, which DFT may not use (24 atoms): 11 s on 4 vCPUs (Intel Xeon).", "r²SCAN+rVV10 single point, 3 runs (24 atoms): from 15 s (18 k-points, spin-polarised) to 16 s (54 k-points) on 16 vCPUs (AMD EPYC), summing to 47 s.", "r²SCAN+rVV10 relaxation, 2 runs (24 atoms): 12 s (12 k-points, 5 steps) and 21 s (18 k-points, 6 steps) on 16 vCPUs (AMD EPYC).", "r²SCAN+rVV10 single point with band energies, 3 runs (24 atoms, 18 k-points): from 13 s (bands at 40 k-points) to 21 s (bands at 59 k-points) on 16 vCPUs (AMD EPYC), summing to 54 s.", "Together these used 36 vCPU-minutes."]}}